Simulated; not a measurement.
{"formula": "InVTe3", "space_group": "P2_1/m", "property": "magnetic ground state among collinear orders", "method": {"name": "r²SCAN+rVV10", "program": "dft", "known_error": "On insulators without a U in our tests, it told rightly whether a magnet has a net moment or is an antiferromagnet in 124 of 135, missed measured ordered moments by 0.4 μB on average, and gave an order to 9 of 22 that really have none. Its competing phases and elements may have used any of our builds. Put on one zero, their energies agreed within 0.13 meV per atom in nine of ten, but about one magnetic run in fifty ended in another state."}, "notes": ["The moments are spins alone, and a site's is that within a sphere whose radius is about 0.4 of its atom's shortest bond.", "A label such as Te1 counts that element's sites, in the structure's order.", "The values with spin–orbit coupling rest on a further run, with no atom moved and the spins started along c. All the others leave it out.", "Without a U, the gap in r²SCAN+rVV10 of a compound with moments on an open d shell can be several times too narrow."], "caution": "Some of these results are doubtful; see the notes after them.", "values": {"magnetic_order": "antiferromagnetic", "kind_of_order_is_decided_in_this_method": true, "net_moment_μB_per_formula_unit": 0.0, "site_moments_μB": {"V": [2.06, -2.06], "Te1": [0.03, -0.03], "Te2": [0.07, -0.07], "Te3": [0.15, -0.15]}, "with_spin_orbit": {"sizes_of_spin_moments_μB": {"V": 2.07, "Te": {"from": 0.03, "to": 0.15}}}, "without_it_on_the_same_k_points": {"sizes_of_spin_moments_μB": {"V": 2.06, "Te": {"from": 0.03, "to": 0.15}}}, "list_of_orders": [{"order": "the ground state's order (spins opposed in none of the V–V pairs at 3.39 Å, all at 7.08 Å and all at 7.54 Å)", "energy_meV_per_magnetic_atom": -6.2}, {"order": "spins opposed in none of the V–V pairs at 3.39 Å, none at 7.08 Å and all at 7.54 Å", "energy_meV_per_magnetic_atom": -4.0}, {"order": "spins opposed in none of the V–V pairs at 3.39 Å, all at 7.08 Å and none at 7.54 Å", "energy_meV_per_magnetic_atom": -0.4}, {"order": "parallel spins", "energy_meV_per_magnetic_atom": 0}, {"order": "spins opposed in all of the V–V pairs at 3.39 Å, none at 7.08 Å and all at 7.54 Å", "energy_meV_per_magnetic_atom": 269}]}, "structure": {"cell": {"a": 7.367, "b": 4.179, "c": 9.494, "beta": 94.15}, "sites": [["In", "2e", 0.1745, 0.25, 0.4026], ["V", "2e", 0.4158, 0.25, 0.871], ["Te", "2e", 0.0699, 0.25, 0.6886], ["Te", "2e", 0.5239, 0.25, 0.3199], ["Te", "2e", 0.7474, 0.25, 0.9879]], "relaxed_in": "r²SCAN+rVV10", "starting_structure": "a calculated one from the Alexandria database"}, "ground_state": {"method": "r²SCAN+rVV10", "program": "dft", "energy_above_hull_meV_per_atom": 55}, "notes_on_the_results": {"notes": ["By their coarse meshes of k-points, the list's energies can be several meV off.", "Spins are parallel out to 6.81 Å, and opposed in all of the V–V pairs at 7.08 Å and in all at 7.37 Å. The spins form alternating (1 0 −1) layers, 6.0 Å apart.", "This is the lowest state found from 12 collinear starts. The list's distances and energies, per V, are from rougher runs with fewer k-points, on the structure relaxed from parallel spins. With the full k-points, and relaxed only where that promised a gain, this state lies 6.1 meV per V below parallel spins. Relaxing this order promised next to no gain, so its structure is the one to which the parallel start relaxed. The list leaves out further states, from +110 up. In the list, the states at 0 and +269 are metals."]}}